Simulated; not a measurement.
{"formula": "LaGa2Sn", "space_group": "P4/mmm", "property": "relaxed structure and formation energy", "method": {"name": "r²SCAN", "program": "dft", "known_error": "On alloys and other crystals with few anions or none in our tests, it missed measured formation enthalpies by 0.05 eV per atom and volumes by 1.5% on average. Its competing phases and elements may have used any of our builds. Put on one zero, their energies agreed within 0.13 meV per atom in nine of ten, but about one magnetic run in fifty ended in another state."}, "notes": ["A learned potential took the relaxation's first steps, and DFT finished it. No distortion of lower symmetry was looked for, except any that an order of spins or orbitals brings, so the crystal may be unstable against one.", "The values with spin–orbit coupling rest on a further run, with no atom moved. All the others leave it out.", "The hull is built from a list of measured and predicted phases of these elements, in the same method. Most of those were relaxed by a learned potential and then loosely by DFT, which in a few left the potential's cell as it was.", "The states at the Fermi level are averaged over about 0.1 eV.", "The formation energy is relative to double hcp La, α-Ga and grey Sn.", "Our list of phases has no other structure of this formula, so none was compared.", "r²SCAN puts grey tin, the reference for Sn, about 0.1 eV per atom too far below white tin, the metal (against the real difference in Mehl et al., arXiv:2010.07168). So a metal's formation energy can be about 0.1 eV too high for each Sn atom, as our fit to measured intermetallics also finds, with a wide scatter. That changes its energy above the hull only where elemental Sn is a competing phase."], "values": {"formation_energy_eV_per_atom": -0.513, "energy_above_hull_meV_per_atom": 132, "cohesive_energy_eV_per_atom": 3.73, "band_gap_eV": 0.0, "states_at_fermi_level_per_eV_per_atom": 0.56, "unenhanced_sommerfeld_coefficient_mJ_per_K2_per_mol_of_atoms": 1.32, "density_g_per_cm3": 6.91, "volume_Å3_per_atom": 23.85, "magnetic_order": "none", "formation_energy_with_spin_orbit_eV_per_atom": -0.514, "band_gap_with_spin_orbit_eV": 0.0, "states_at_fermi_level_with_spin_orbit_per_eV_per_atom": 0.56, "dimensions_of_bonding": 3, "is_polar": false, "nearest_neighbours_Å": {"Ga–Sn": 3.21, "La–Ga": 3.21}, "neighbours": {"La": "8 Ga at 3.21 Å and 4 Sn at 3.28 Å [cuboctahedron]", "Ga": "4 La at 3.21 Å, 4 Sn at 3.21 Å and 4 Ga at 3.28 Å [cuboctahedron]", "Sn": "8 Ga at 3.21 Å and 4 La at 3.28 Å [cuboctahedron]"}, "lowest_mixture_of_other_formulas": [{"formula": "LaGa3", "space_group": "C2/m", "share_of_atoms": 0.5, "formation_energy_eV_per_atom": -0.682, "structure_is_by_analogy": true}, {"formula": "LaGaSn", "space_group": "P3m1", "share_of_atoms": 0.375, "formation_energy_eV_per_atom": -0.811, "structure_is_from": "Alexandria"}, {"formula": "Sn", "share_of_atoms": 0.125}], "energy_above_that_mixture_meV_per_atom": 132}, "structure": {"cell": {"a": 4.636, "c": 4.439}, "sites": [["La", "1a", 0, 0, 0], ["Ga", "2e", 0, 0.5, 0.5], ["Sn", "1c", 0.5, 0.5, 0]], "relaxed_in": "r²SCAN", "before_relaxation": {"source": "a calculated one from the Alexandria database", "space_group": "P4/mmm", "cell": {"a": 4.631, "c": 4.474}, "sites": [["La", "1a", 0, 0, 0], ["Ga", "2e", 0, 0.5, 0.5], ["Sn", "1c", 0.5, 0.5, 0]]}}, "notes_on_the_results": {"notes": ["No moments survive from a start with parallel spins."]}, "run_times": {"relaxation_and_ground_state": ["The learned potential PET-MAD, first guess at the structure, which DFT may not use (4 atoms): 11 s on 4 vCPUs (AMD EPYC).", "r²SCAN single point, 3 runs (4 atoms): from 4 s (320 k-points, light settings) to 6 s (5×5×5 k-mesh, spin-polarised) on 4 vCPUs (AMD EPYC), summing to 15 s.", "r²SCAN relaxation (4 atoms, 392 k-points, 4 steps): 13 s on 4 vCPUs (AMD EPYC).", "r²SCAN relaxation (4 atoms, 2,156 k-points, 4 steps): 10 s on 16 vCPUs (AMD EPYC).", "r²SCAN single point with band energies (4 atoms, 432 k-points, bands at 201 k-points): 15 s on 4 vCPUs (AMD EPYC).", "r²SCAN single point with density of states (4 atoms, 1,458 k-points): 12 s on 4 vCPUs (AMD EPYC).", "r²SCAN+SOC single point with density of states (4 atoms, 1,458 k-points): 13 s on 16 vCPUs (AMD EPYC).", "Together these used 11 vCPU-minutes."]}}